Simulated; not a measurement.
{"formula": "KLiRuF6", "space_group": "P312", "property": "relaxed structure and formation energy", "method": {"name": "r²SCAN", "program": "dft", "known_error": "On oxides and halides in our tests, it missed measured formation enthalpies by 0.07 eV per atom and volumes by 1% on average. Its competing phases and elements may have used any of our builds. Put on one zero, their energies agreed within 0.13 meV per atom in nine of ten, but about one magnetic run in fifty ended in another state."}, "notes": ["A learned potential took the relaxation's first steps, and DFT finished it. No distortion of lower symmetry was looked for, except any that an order of spins or orbitals brings, so the crystal may be unstable against one.", "The hull is built from a list of measured and predicted phases of these elements, in the same method. Most of those were relaxed by a learned potential and then loosely by DFT, which in a few left the potential's cell as it was.", "In our tests the cohesive energies of 22 transition metals missed by 0.4 eV per atom on average, and a compound carries its elements' errors in proportion.", "The formation energy is relative to bcc K, bcc Li, hcp Ru and F₂ molecules.", "Our list of phases has no other structure of this formula, so none was compared.", "The calculation leaves out spin–orbit coupling, which is strong on Ru, and can change or remove the moments, and with them the order and any gap.", "r²SCAN can choose the wrong magnetic order, or give one to a crystal that really has none."], "caution": "Some of these results are doubtful; see the notes after them.", "values": {"formation_energy_eV_per_atom": -2.565, "energy_above_hull_meV_per_atom": 20, "cohesive_energy_eV_per_atom": 4.12, "band_gap_eV": 0.69, "gap_is_direct": true, "least_direct_gap_eV": 0.69, "density_g_per_cm3": 3.17, "volume_Å3_per_atom": 15.2, "magnetic_order": "ferromagnetic", "kind_of_order_is_decided_in_this_method": false, "net_moment_μB_per_formula_unit": 2.0, "dimensions_of_bonding": 3, "is_polar": false, "nearest_neighbours_Å": {"Ru–F": 1.93, "Li–F": 2.03, "K–F": 2.64}, "neighbours": {"K": "6 F at 2.64 Å [KF₆ octahedron, angles 78 to 104°]", "Li": "6 F at 2.03 Å [LiF₆ octahedron, angles 78 to 95°]", "Ru": "6 F at 1.93 Å [RuF₆ octahedron, angles 82 to 93°]", "F": "1 Ru at 1.93 Å, 1 Li at 2.03 Å and 1 K at 2.64 Å"}, "shortest_distances_of_other_pairs_Å": {"Li–Ru": 3.03}, "lowest_mixture_of_other_formulas": [{"formula": "K2RuF6", "space_group": "P-3m1", "share_of_atoms": 0.5, "formation_energy_eV_per_atom": -2.597, "structure_is_by_analogy": true}, {"formula": "Li2RuF6", "space_group": "P4_2/mnm", "share_of_atoms": 0.5, "formation_energy_eV_per_atom": -2.573, "structure_is_from": "the Materials Project"}], "energy_above_that_mixture_meV_per_atom": 20}, "structure": {"cell": {"a": 5.243, "c": 5.748}, "sites": [["K", "1a", 0, 0, 0], ["Li", "1d", "1/3", "2/3", 0.5], ["Ru", "1f", "2/3", "1/3", 0.5], ["F", "6l", 0.373, 0.014, 0.6844]], "relaxed_in": "r²SCAN", "before_relaxation": {"source": "a calculated one from the Alexandria database", "space_group": "P312", "cell": {"a": 5.36, "c": 5.774}, "sites": [["K", "1a", 0, 0, 0], ["Li", "1d", "1/3", "2/3", 0.5], ["Ru", "1f", "2/3", "1/3", 0.5], ["F", "6l", 0.3771, 0.0181, 0.689]]}}, "notes_on_the_results": {"notes": ["The lowest orders that were compared lie within 1 meV per magnetic atom of each other, so in this method the crystal would order only below about 10 K, if at all, unless other pairs of spins couple more strongly.", "Through its 6 F, Li shares edges with 3 Ru. Through its 6 F, Ru shares edges with 3 Li. That count leaves out K.", "The magnetic order is undecided, since the lowest states are too close to rank with confidence.", "The band gap is direct, at a point near k = (0.33, 0.33, 0.45). Both edges of the gap belong to the minority spin. Here k is in the reciprocal axes of the conventional cell.", "Without a U, the gap in r²SCAN of a compound with moments on an open d shell can be several times too narrow."]}, "run_times": {"relaxation_and_ground_state": ["The learned potential PET-MAD, first guess at the structure, which DFT may not use (9 atoms): 11 s on 4 vCPUs (Intel Xeon).", "r²SCAN single point (9 atoms, 81 k-points, spin-polarised): 19 s on 4 vCPUs (Intel Xeon).", "r²SCAN relaxation (9 atoms, 150 k-points, spin-polarised, 5 steps): 29 s on 16 vCPUs (AMD EPYC).", "r²SCAN single point, 8 runs: from 7 s (9 atoms, 150 k-points, light settings) to 31 s (9 atoms, 384 k-points, spin-polarised) on 4 vCPUs, summing to 2.2 min.", "r²SCAN single point, 3 runs (18 atoms, spin-polarised): from 10 s (196 k-points) to 17 s (90 k-points, light settings) on 16 vCPUs, summing to 43 s.", "r²SCAN single point with band energies (9 atoms, 392 k-points, bands at 119 k-points, spin-polarised): 11 s on 16 vCPUs (AMD EPYC).", "r²SCAN single point with band energies (9 atoms, 392 k-points, bands at 32 k-points, spin-polarised): 26 s on 4 vCPUs (AMD EPYC).", "Together these used 35 vCPU-minutes."]}}